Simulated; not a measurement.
{"formula": "Rb3CrNp3Se8", "space_group": "R-3m", "property": "Mössbauer parameters", "of": {"nucleus": "237Np"}, "method": {"name": "r²SCAN+rVV10", "program": "dft", "known_error": "In our tests its isomer shifts missed 6 measured ones by 6 mm/s on average, of a range of 92."}, "notes": ["The parameters are for atoms at rest. They are calculated with harder PAW data than usual. Velocities are for the γ ray of 59.54 keV. The coupling is eQVzz, for the ground level's tabulated quadrupole moment Q of +3886 mb (Stone, IAEA, INDC(NDS)-0833, 2021).", "The isomer shift is against NpAl₂, from the density at the nucleus by a straight line that is fitted to the measured shifts of 6 sites. So few sites, of which only one is in a metal, make the known error itself unsure. The one of Np(VI) was missed by 16 mm/s when it was left out of the fit. We haven't compared this nucleus's calculated couplings with measured ones.", "Spin–orbit coupling is left out, which can move the gradients at and beside Np. In our tests it moved some heavy elements' by next to nothing, and Bi's in Bi₂Se₃ by over half.", "The gradients are those of the magnetic state, whose order, uneven filling of the orbitals or slight distortion can give a site a gradient or an asymmetry that the structure's symmetry forbids.", "The remaining notes are on the crystal's structure and ground state.", "A partly filled 5f shell has several states in r²SCAN, and a calculation can end in one that is up to 0.1 eV per atom above the lowest, with another gap and another ranking of the magnetic orders.", "The ground state's moments on neptunium are the spins alone, without the orbital moments that spin–orbit coupling brings. The real moments on neptunium, and their order, may be quite different, or they may vanish.", "r²SCAN puts the filled 5f levels of neptunium too high and the empty ones too low, which can close a gap, and then makes its magnetic order unreliable.", "Without a U, r²SCAN+rVV10 can turn an insulating sulfide or selenide with moments into a metal, as r²SCAN did GaV₄S₈ in our tests, though most such metals had no gap in HSE06 either.", "r²SCAN+rVV10 can give a metal moments that are too large, or that the real one lacks, and can choose the wrong order."], "caution": "The crystal's structure or ground state is in some doubt; see the notes after the results.", "values": {"sites": {"Np": {"isomer_shift_mm_per_s": 12, "quadrupole_coupling_mm_per_s": null}}}, "structure": {"cell": {"a": 8.233, "c": 24.276}, "sites": [["Rb", "9d", 0.5, 0, 0.5], ["Cr", "3a", 0, 0, 0], ["Np", "9e", 0.5, 0, 0], ["Se", "6c", 0, 0, 0.2657], ["Se", "18h", 0.1547, 0.8453, 0.0619]], "relaxed_in": "r²SCAN+rVV10", "starting_structure": "a calculated one from the Alexandria database"}, "ground_state": {"method": "r²SCAN+rVV10", "program": "dft", "energy_above_hull_meV_per_atom": 43, "magnetic_order": "ferromagnetic", "kind_of_order_is_decided_in_this_method": false}, "notes_on_the_results": {"notes": ["At Np the calculation gives a quadrupole coupling eQVzz of +20.54 mm/s, from Vzz = +10.5 along c and η = 0.89, with Vzz in 10²¹ V/m².", "No quadrupole coupling is given as a value, since the f shell may be partly filled, and this calculation can't be relied on for which of its orbitals are filled.", "No hyperfine field is given, since at Np it usually comes mostly from the 5f electrons' orbital moment, which needs spin–orbit coupling.", "The remaining notes are on the crystal's structure and ground state.", "The magnetic order is undecided, since the lowest states are too close to rank with confidence.", "The Cr ions lie on a symmetry axis and, by a rough count from the net moment, may have their d level partly filled, and no run started from a Jahn–Teller distortion that alternates from ion to ion. So r²SCAN+rVV10 could have missed a gap that needs such a distortion, or an order of the orbitals or charges.", "Spin–orbit coupling takes the ground state's density of states at the Fermi level from 0.18 to 0.60 per eV per atom. So large a change may come from a sharp peak, and is then unreliable."]}, "run_times": {"this_property": ["r²SCAN+rVV10 single point with electric field gradients, 2 runs (15 atoms, spin-polarised, 800 eV cutoff): 5.0 min (200 k-points) and 5.3 min (448 k-points) on 16 vCPUs."]}}